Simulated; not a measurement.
{"material": "amorphous Si₃₀Al₂₉Ge₂₃B₁₈ oxide", "family": "silicate glasses and oxynitrides", "design": {"base": "Si", "second": "B", "second_percent": 18, "third": "Ge", "third_percent": 23, "fourth": "Al", "fourth_percent": 29, "nitrogen": 0}, "nominal_atomic_percent": {"Al": 10.49, "B": 6.51, "Ge": 8.32, "O": 63.83, "Si": 10.85}, "method": "One cell of this glass, which learned potentials quenched from the melt and DFT then relaxed. One cell's values scatter about the glass's. Springs kept the hot anions from pairing. So fast a quench leaves more disorder than a real glass has, and the composition may really crystallise or unmix. VASP then calculated the cells in r²SCAN+rVV10 at one k-point, without spin. A cell counts as relaxed if no force is over 0.15 eV/Å. A learned potential proposes how the ions follow a strain or a field, and directions in which it slides are pinned. That can leave one cell's modulus a fifth too high. The moduli are Voigt's averages, an upper bound. Neighbours are counted within 1.32 times the cation's usual distance to its three nearest anions, and their means are over the cations. The mean bond length averages each kind of bond's median. The formation energy is from the elements' crystals and molecules, whose runs had their own cutoff and k-meshes, with no correction. The electrons' responses are plain r²SCAN's. The spectrum is of independent electrons on a finer mesh, with the empty bands raised by HSE06's shift. Tauc's line is fitted where α is 30,000 to 100,000 per cm, and no gap is given where it ends well below the cells' lowest transitions. The index is at 633 nm, from ε∞ in a finite field, with that spectrum's dispersion.", "check_against_measurements": {"summary": "Against measurements on dense films and bulk glasses of oxides and oxynitrides, this method's mean error, and its root-mean-square error in a change, were: density 1% low and 5% (45 cases); Young's modulus 18% low and 21% (29 cases); index 1% high and 3% (34 cases); dielectric constant κ 3% low and 37% (76 cases); Tauc gap 13% low and 23% (31 cases, and 1 with no value). Over amorphous materials of all sorts, they were 1% high and 2% for 50 bond lengths, and 1% high and 13% for 53 coordination numbers. No formation energy or thermal conductivity was compared.", "properties": {"density": {"bar": "met", "least_change_taken_as_resolved": "12%"}, "Young's modulus": {"bar": "missed, with an error in a change of 21% (23% among films), against a bar of 11% and 64% for predicting no change", "least_change_taken_as_resolved": "26%"}, "refractive index": {"bar": "missed, with an error in a change of 4.1% among films, against a bar of 3.5% and 19% for predicting no change", "least_change_taken_as_resolved": "7%"}, "dielectric constant κ": {"bar": "missed, with an error in a change of 37% (45% among films), against a bar of 15% and 90% for predicting no change", "least_change_taken_as_resolved": "45%"}, "Tauc gap": {"bar": "missed, with an error in a change of 23%, against a bar of 9% and 39% for predicting no change", "least_change_taken_as_resolved": "26%"}, "mean bond length": {"bar": "missed, with an error in a change of 2.7% among films, against a bar of 2% and 22% for predicting no change", "least_change_taken_as_resolved": "4%"}, "mean coordination number": {"bar": "missed, with an error in a change of 13% (15% among films), against a bar of 10% and 69% for predicting no change", "least_change_taken_as_resolved": "17%"}}}, "atoms_in_the_cell": {"Al": 10, "B": 6, "Ge": 9, "O": 64, "Si": 11}, "density_g_per_cm3": 2.847, "youngs_modulus_gpa": 69.982, "mean_coordination": 3.944, "mean_bond_length_angstrom": 1.665, "formation_energy_ev_per_atom": -2.588, "static_dielectric_constant": 5.189, "refractive_index": 1.566, "tauc_gap_ev": 5.848, "bulk_modulus_gpa": 45.128, "shear_modulus_gpa": 28.184, "electronic_dielectric_constant": 2.417, "hse06_gap_between_levels_at_gamma_ev": 5.433, "failures": [], "structure_from_the_learned_potential": {"cubic_cell_side_angstrom": 11.09, "positions_angstrom": {"Al": [[1.533, 10.443, 9.145], [5.63, 5.739, 7.018], [3.195, 2.108, 4.551], [10.891, 3.359, 0.482], [0.23, 8.587, 6.85], [1.034, 1.564, 6.681], [5.903, 10.27, 6.964], [3.319, 3.589, 6.99], [10.958, 7.976, 0.971], [4.786, 10.911, 4.129]], "B": [[1.265, 7.486, 8.944], [0.574, 5.59, 7.333], [2.806, 5.839, 7.995], [5.765, 3.598, 5.339], [5.149, 4.372, 0.865], [3.989, 6.434, 0.893]], "Ge": [[4.009, 10.916, 0.03], [7.806, 10.155, 4.422], [7.539, 6.498, 9.57], [5.049, 8.791, 1.914], [2.808, 10.279, 6.407], [7.458, 6.952, 1.482], [9.931, 6.283, 5.472], [7.295, 7.656, 5.972], [4.019, 2.706, 10.169]], "O": [[0.349, 6.822, 7.916], [3.033, 10.178, 9.939], [0.568, 1.583, 1.102], [1.127, 8.845, 8.534], [9.403, 2.592, 5.621], [6.886, 7.286, 10.995], [2.741, 2.701, 0.323], [0.817, 7.26, 10.358], [6.246, 0.561, 7.891], [9.39, 7.058, 1.502], [8.695, 7.771, 9.142], [5.094, 5.702, 1.251], [6.491, 3.287, 4.221], [1.643, 9.166, 5.923], [7.329, 1.945, 2.071], [7.998, 8.454, 4.594], [5.032, 4.065, 10.635], [8.08, 10.455, 9.271], [0.264, 0.097, 10.055], [10.726, 7.77, 5.409], [3.937, 5.318, 7.38], [6.537, 8.03, 2.455], [9.739, 5.65, 3.892], [7.411, 2.198, 9.636], [8.817, 1.226, 7.709], [4.975, 1.387, 3.386], [4.405, 3.224, 5.435], [5.243, 3.441, 1.842], [10.146, 4.206, 1.793], [2.377, 2.306, 3.016], [2.215, 2.639, 5.979], [2.915, 0.272, 1.37], [3.849, 7.725, 1.244], [8.943, 11.073, 5.291], [0.009, 2.46, 7.692], [8.844, 3.795, 8.054], [9.305, 0.548, 0.81], [1.896, 0.249, 7.584], [5.33, 9.978, 0.67], [7.816, 10.597, 2.747], [0.8, 4.596, 10.895], [5.717, 7.039, 5.835], [2.992, 5.807, 0.228], [4.86, 1.22, 10.509], [6.263, 4.277, 6.366], [9.647, 1.41, 3.241], [10.888, 5.092, 6.36], [7.764, 5.383, 2.165], [3.524, 2.832, 8.533], [3.411, 0.358, 5.128], [4.398, 9.486, 3.324], [0.852, 6.694, 1.622], [9.881, 9.402, 7.483], [11.03, 9.703, 1.093], [0.293, 0.884, 5.265], [7.238, 9.021, 7.243], [6.308, 6.403, 8.425], [8.413, 6.395, 6.375], [8.043, 4.934, 10.198], [2.618, 6.935, 8.716], [4.298, 9.689, 7.012], [1.77, 4.95, 7.645], [9.731, 2.895, 10.431], [6.21, 10.566, 5.174]], "Si": [[1.388, 5.992, 0.259], [6.044, 2.512, 2.869], [8.585, 9.202, 8.356], [10.847, 0.124, 0.472], [2.231, 1.732, 1.527], [8.49, 3.459, 9.619], [9.408, 5.464, 2.36], [9.567, 2.589, 7.25], [9.889, 1.244, 4.837], [8.536, 0.879, 2.19], [7.602, 0.865, 8.696]]}}, "structure_relaxed_by_dft": {"cubic_cell_side_angstrom": 11.062, "positions_angstrom": {"Al": [[1.533, 10.414, 9.118], [5.629, 5.728, 7.011], [3.199, 2.111, 4.534], [10.871, 3.334, 0.475], [0.223, 8.57, 6.84], [1.035, 1.563, 6.667], [5.888, 10.248, 6.951], [3.295, 3.593, 6.967], [10.926, 7.937, 0.953], [4.774, 10.888, 4.12]], "B": [[1.251, 7.458, 8.936], [0.572, 5.548, 7.32], [2.815, 5.821, 7.994], [5.761, 3.595, 5.332], [5.147, 4.372, 0.852], [3.989, 6.433, 0.881]], "Ge": [[4.011, 10.88, 0.033], [7.789, 10.126, 4.403], [7.538, 6.511, 9.547], [5.05, 8.768, 1.92], [2.801, 10.244, 6.382], [7.421, 6.908, 1.477], [9.899, 6.247, 5.468], [7.282, 7.637, 5.967], [4.022, 2.693, 10.134]], "O": [[0.343, 6.779, 7.91], [3.029, 10.143, 9.915], [0.563, 1.574, 1.09], [1.119, 8.815, 8.517], [9.376, 2.599, 5.6], [6.88, 7.312, 10.965], [2.731, 2.682, 0.304], [0.797, 7.239, 10.353], [6.217, 0.573, 7.87], [9.359, 7.014, 1.491], [8.706, 7.773, 9.117], [5.116, 5.712, 1.224], [6.482, 3.287, 4.206], [1.627, 9.136, 5.898], [7.301, 1.95, 2.046], [8.005, 8.426, 4.59], [5.037, 4.056, 10.593], [8.055, 10.448, 9.26], [0.262, 0.105, 10.011], [10.705, 7.729, 5.415], [3.947, 5.304, 7.383], [6.527, 7.991, 2.476], [9.683, 5.622, 3.889], [7.369, 2.224, 9.619], [8.782, 1.246, 7.698], [4.957, 1.394, 3.386], [4.396, 3.227, 5.423], [5.203, 3.445, 1.838], [10.137, 4.17, 1.795], [2.37, 2.305, 3.005], [2.207, 2.636, 5.955], [2.908, 0.26, 1.371], [3.84, 7.727, 1.224], [8.91, 11.056, 5.282], [0.011, 2.466, 7.673], [8.822, 3.813, 8.038], [9.27, 0.546, 0.788], [1.891, 0.245, 7.562], [5.349, 9.968, 0.686], [7.772, 10.572, 2.727], [0.794, 4.577, 10.853], [5.7, 7.018, 5.815], [2.986, 5.781, 0.245], [4.869, 1.207, 10.475], [6.263, 4.265, 6.366], [9.613, 1.399, 3.221], [10.859, 5.045, 6.347], [7.732, 5.327, 2.146], [3.516, 2.816, 8.5], [3.398, 0.361, 5.113], [4.385, 9.455, 3.331], [0.842, 6.663, 1.637], [9.866, 9.418, 7.459], [10.99, 9.666, 1.067], [0.292, 0.883, 5.251], [7.228, 9.013, 7.228], [6.293, 6.417, 8.413], [8.396, 6.377, 6.4], [8.035, 4.949, 10.19], [2.608, 6.907, 8.721], [4.288, 9.651, 6.995], [1.786, 4.922, 7.616], [9.704, 2.882, 10.4], [6.194, 10.537, 5.164]], "Si": [[1.383, 5.963, 0.276], [6.023, 2.519, 2.851], [8.572, 9.206, 8.336], [10.811, 0.116, 0.454], [2.226, 1.722, 1.519], [8.464, 3.47, 9.602], [9.378, 5.426, 2.349], [9.54, 2.604, 7.232], [9.862, 1.247, 4.819], [8.501, 0.877, 2.165], [7.566, 0.885, 8.687]]}}, "run_times": ["melt and quench on the learned potential PET-MAD-S 1.6 (with VASP's single points, to correct its pressure), 6 runs (100 to 102 atoms): 7,528 to 10,265 s each on 4 vCPUs (AMD EPYC).", "r²SCAN+rVV10 relaxation in VASP, 6 runs (100 to 102 atoms): 485 to 1,147 s each on 16 vCPUs (AMD EPYC, Intel Xeon).", "r²SCAN response to a field in VASP, 4 runs (100 to 102 atoms): 1,508 to 2,153 s each on 16 vCPUs (AMD EPYC, Intel Xeon).", "r²SCAN+rVV10 force constants in VASP, 4 runs (100 to 102 atoms): 753 to 1,840 s each on 16 vCPUs (AMD EPYC, Intel Xeon).", "r²SCAN+rVV10 elastic constants in VASP, 6 runs (100 to 102 atoms): 1,779 to 2,503 s each on 16 vCPUs (AMD EPYC, Intel Xeon).", "HSE06 levels in VASP, 4 runs (100 to 102 atoms): 199 to 241 s each on 16 vCPUs (AMD EPYC, Intel Xeon).", "r²SCAN optical spectrum in VASP, 4 runs (100 to 102 atoms): 626 to 912 s each on 16 vCPUs (AMD EPYC, Intel Xeon).", "r²SCAN response to a field in VASP (again, by damped steps, as the Born charges had missed their sum rule), 2 runs (100 atoms): 1,740 to 2,904 s each on 16 vCPUs (AMD EPYC, Intel Xeon)."]}